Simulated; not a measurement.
{"formula": "Sb2(SO4)3", "space_group": "P2_1/c", "property": "point defect", "of": {"defect": "interstitial Cu"}, "method": {"name": "r²SCAN supercell at one k-point, searched from several starting structures in PBEsol, relaxed in VASP, given its energies by single points in our DFT code, corrected for its size, and set against HSE06's band edges", "program": "VASP 6.6.1 for the supercells' structures, with our DFT code for their energies, our DFT code for the band edges and the permittivity, our DFT code for the search for higher spins, and pydefect 0.10.1 for the correction", "known_error": "Twenty-nine levels of Ti to Cu, nearly all in tetrahedral semiconductors, were 0.2 eV from measured ones on average, but both in gaps of over 3.5 eV were 0.8 too high; formation energies were 0.5 eV off for Schottky and Frenkel pairs, nearly all in halides, and a like calculation of neutral oxygen vacancies was 0.8 eV off. All those tests but the oxygen vacancies' had VASP's energies for the supercells, and not our DFT code's. For those energies the cells weren't relaxed again in our DFT code, which would usually change the energies only slightly. A capture's relaxation and emission peak are more sensitive to that."}, "notes": ["Charges from +3 to −1 were calculated, in a supercell of 136 atoms whose images lie 9.6 Å apart. There, at one mean-value k-point, away from Γ, VASP relaxed twelve defect structures with PBEsol, and then, with r²SCAN, the best at each charge that the defect held. A relaxation stops, often at its first step in the second functional, once it is predicted to gain under 4 meV more in the first or 8 meV in the second, and that gain is counted. One that runs out of steps may have up to 50 meV left. The size correction (after Kumagai and Oba) uses a static permittivity of 17 to 26 by axis.", "Where Cu has a partly filled d or f shell, its levels are less sure, since r²SCAN misplaces such a shell.", "The remaining notes are on the crystal's structure and ground state.", "The gap in r²SCAN is typically 20 to 30% too narrow, by our tests.", "With spin–orbit coupling a gap in r²SCAN is usually too narrow, so it needn't be nearer the real one than the gap without."], "caution": "Some of these results are doubtful; see the notes after them.", "values": {"host_band_gap_eV": 5.58, "stable_charges": [3, 2, 1, 0, -1], "transition_levels": [{"charges": "+3/+2", "above_valence_band_eV": 0.49, "below_conduction_band_eV": 5.09}, {"charges": "+2/+1", "above_valence_band_eV": 1.95, "below_conduction_band_eV": 3.63}, {"charges": "+1/0", "above_valence_band_eV": 3.93, "below_conduction_band_eV": 1.65}, {"charges": "0/-1", "above_valence_band_eV": 4.0, "below_conduction_band_eV": 1.58}], "formation_energy_with_fermi_level_at_valence_band_top_eV": {"+3": -3.73, "+2": -3.24, "+1": -1.29, "0": 2.64, "-1": 6.64}, "formation_energy_with_fermi_level_in_mid_gap_eV": 1.5, "growth_for_these_energies": {"favours_the_defect": "most", "chemical_potentials_from_elements_at_0_K_eV": {"Cu": -0.43}, "in_equilibrium_with": ["solid Sb₂O(SO₄)₂ from the Materials Project", "solid CuS from the Materials Project", "solid CuSO₄ from the Materials Project"]}, "unpaired_electrons": {"+3": 2, "+2": 1, "+1": 0, "0": 1, "-1": 0}, "capture_of_a_carrier": {"charge_before": 2, "captures": "electron", "zero_phonon_line_eV": 3.63, "relaxation_energy_eV": 1.11, "mean_phonon_energy_meV": 68, "huang_rhys_factor": null, "classical_barrier_to_nonradiative_capture_eV": 1.44, "emission_peak_if_radiative_eV": 2.53, "emission_width_at_300_K_eV": 0.7}}, "structure": {"cell": {"a": 13.169, "b": 4.822, "c": 17.804, "beta": 126.43}, "sites": [["Sb", "4e", 0.1223, 0.1969, 0.4429], ["Sb", "4e", 0.3487, 0.0552, 0.7793], ["S", "4e", 0.1625, 0.6297, 0.6091], ["S", "4e", 0.1779, 0.6759, 0.3306], ["S", "4e", 0.4419, 0.0574, 0.6123], ["O", "4e", 0.0524, 0.5058, 0.5981], ["O", "4e", 0.0948, 0.5537, 0.2387], ["O", "4e", 0.1551, 0.5606, 0.3989], ["O", "4e", 0.1361, 0.5912, 0.0705], ["O", "4e", 0.1702, 0.5248, 0.8338], ["O", "4e", 0.2072, 0.057, 0.0666], ["O", "4e", 0.2712, 0.641, 0.7112], ["O", "4e", 0.3128, 0.5882, 0.3714], ["O", "4e", 0.3184, 0.0663, 0.5193], ["O", "4e", 0.4339, 0.5474, 0.1851], ["O", "4e", 0.4701, 0.1115, 0.3938], ["O", "4e", 0.4849, 0.1422, 0.1313]], "relaxed_in": "r²SCAN", "starting_structure": "a calculated one from the Open Quantum Materials Database"}, "ground_state": {"method": "r²SCAN", "program": "our DFT code", "energy_above_hull_meV_per_atom": 0, "magnetic_order": "none"}, "notes_on_the_results": {"notes": ["Aligned by the mean electrostatic potential, HSE06's valence-band top lies 0.58 eV below r²SCAN's, and its conduction-band bottom 0.33 eV above r²SCAN's, whose gap is 4.67 eV with the supercell's settings. These values leave out spin–orbit coupling, which narrows the ground state's gap by 0.11 eV. Unless it is said below, a deep level stays put while those edges move, so its depth changes by that edge's shift.", "The formation energies and levels are from single points in our DFT code with r²SCAN, at the same k-point, on the structures that VASP relaxed: the perfect cell's and the defect's at charges of +3, +2, +1, 0 and −1. The elements' energies are our DFT code's too, as the chemical potentials are. The structures, the spins, the orbitals that decide which states count and the relaxation that follows a capture are VASP's. So are r²SCAN's own gap and band edges above, and the energy by which the perfect crystal traps a carrier, which therefore compares only roughly with the energies here.", "At a charge of +1, it has 2 O at 1.91 Å. At a charge of 0, with one unpaired electron and 79% of the atoms' spin on one Sb and one Cu, it has 3 O at 1.93 to 2.19 Å. At a charge of +2, with one unpaired electron and 68% of the atoms' spin on one Cu, it has 4 O at 1.89 to 2.26 Å. At a charge of +3, with two unpaired electrons and 36% of the atoms' spin on one Cu, it has 4 O at 1.95 to 2.03 Å. At a charge of −1, it has 2 O at 2.02 to 2.08 Å and 1 Sb at 2.34 Å, and one Sb atom has moved 0.9 Å off its site.", "From its element at 0 K, whatever else that would form, it costs 0.43 eV less.", "Where a closed shell's last filled and first empty orbitals lay close in energy and were at least partly localised, our DFT code relaxed it in r²SCAN both without spin and as a triplet. For the charge of +3, where they lay 0.19 eV apart, the triplet was then relaxed in VASP too, and there it lies 0.49 eV lower than the closed shell, and so takes its place. No state with opposed spins and no net moment was sought.", "At a charge of +2 the defect can capture an electron from the conduction-band bottom, which frees 3.63 eV. The atoms then move, by 6.2 amu^½ Å in mass-weighted distance, and give 1.11 eV to phonons, so the emission peaks at 2.53 eV. Of that relaxation, 0.38 eV is the correction for the cell's size, mostly for the ions' polarisation beyond it. The motion and its forces are only those within the cell. By the forces that set off that motion, the phonons' mean energy is 68 meV, and so the Huang–Rhys factor is 16. That makes the band 0.65 eV wide at half its height in the cold, and 0.70 eV at 300 K. The two states' parabolas cross 1.4 eV up, which is the classical barrier to capture without light. Any error in HSE06's gap passes into these energies. Stiff modes rule the phonons' mean energy, and far softer ones the atoms' motion, so that Huang–Rhys factor can't be trusted. This isn't the light of a transition within Cu's own d or f shells, which wasn't calculated. The electron is taken from its band's edge, though by this method it first traps itself in this crystal, by 1.62 eV, which would lower the zero-phonon line by as much. In our tests in GaN, this method's emission peaks were 0.15 to 0.9 eV too low.", "O₂ is taken as no richer than at 1000 K and 1 bar, and all else is at 0 K. With the Fermi level less than 1.62 eV above the valence-band top its energy is below zero, so it would form until it had pushed the Fermi level back.", "The level (+3/+2) lies inside r²SCAN's own valence band, and would leave the gap if it moved with that edge to HSE06's. By this method, the last hole at a charge of +3 is bound hardly more deeply, if at all, than one that traps itself in the perfect crystal, which gains 1.09 eV with its self-interaction avoided. So it may belong or pass to the host, and that charge may not be stable. By this method, the last electron at a charge of −1 is bound hardly more deeply, if at all, than one that traps itself in the perfect crystal, which gains 1.62 eV with its self-interaction avoided. So it may belong or pass to the host, and that charge may not be stable. The charge 0 is stable by only 0.03 eV, which is within this method's error, so it may not be stable at all. Each charge's spin was chosen at a k-point that splits degenerate levels, and in PBEsol unless another came close there or a triplet was run as above, so a higher one may be the true one. Only its likeliest places were calculated, so a lower one may have been missed. Only the nearest neighbours are listed, so longer bonds may be left out. HSE06 often makes so wide a gap too narrow, by a few tenths of an eV or, in the widest, by over 2 eV, so levels may lie further from one edge or both than is given, and one just inside the true gap may be missed. The edges' error also passes into the formation energies of charged states, and of those with a shallow or localised carrier.", "The remaining notes are on the crystal's structure and ground state.", "The ground state's band edges weren't searched for again with spin–orbit coupling, so its gap with that may be too wide."]}, "run_times": {"this_property": ["Our DFT code, r²SCAN single point (68 atoms, 12 k-points): 13 s on 16 vCPUs (AMD EPYC).", "Our DFT code, HSE06 single point with band energies (68 atoms, 8 k-points, bands at 1 k-point): 5.2 min on 32 vCPUs (AMD EPYC).", "Our DFT code, r²SCAN single point with band energies (68 atoms, 30 k-points, bands at 4 k-points): 21 s on 16 vCPUs (AMD EPYC).", "Our DFT code, r²SCAN DFPT Γ-point phonons, permittivity and Born charges with their ground state (68 atoms, 12 k-points, further k-points of its own for the field's response): 7.2 min on 16 vCPUs (AMD EPYC).", "pydefect, finite-size charge corrections, 18 runs: 2 to 6 s each on 4 vCPUs, summing to 49 s.", "Our DFT code, r²SCAN relaxation of a supercell's atoms, to compare its spins (137 atoms, 1 k-point, 8 steps): 8.0 min on 4 vCPUs (Intel Xeon).", "Our DFT code, r²SCAN relaxation of a supercell's atoms, to compare its spins (137 atoms, 1 k-point, spin-polarised, 15 steps): 22 min on 16 vCPUs (Intel Xeon).", "Our DFT code, r²SCAN single point, 6 runs (1 k-point): from 75 s (136 atoms) to 6.2 min (137 atoms, spin-polarised, charged cell) on 4 vCPUs (Intel Xeon), summing to 20 min.", "Its runs, timed or not, include those on the perfect crystal, and any on an element, but not those behind its hull of competing phases."]}}